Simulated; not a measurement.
{"formula": "RbTl2TiCl6", "space_group": "P-1", "property": "relaxed structure and formation energy", "method": {"name": "r²SCAN+U+rVV10 (U = 1.4 eV on Ti)", "program": "our DFT code", "known_error": "On oxides and halides with a U in our tests, it missed measured formation enthalpies by 0.03 eV per atom and volumes by 2% on average. Its competing phases and elements may have used any of our builds. Put on one zero, their energies agreed within 0.13 meV per atom in nine of ten, but about one magnetic run in fifty ended in another state."}, "notes": ["DFT took every step of the relaxation. No distortion of lower symmetry was looked for, except any that an order of spins or orbitals brings, so the crystal may be unstable against one.", "The values with spin–orbit coupling rest on a further run, with no atom moved and the spins started along c. All the others leave it out. In our tests on six compounds, our DFT code and VASP differed by 0.01 eV per atom on average in the coupling's effect on the formation energy.", "The hull is built from a list of measured and predicted phases of these elements, in the same method. Most of those were relaxed by a learned potential and then loosely by DFT, which in a few left the potential's cell as it was.", "The energies of the metals with a U, and of O₂, F₂ and Cl₂, each have a shift that is fitted to measured formation enthalpies.", "A label such as Cl1 counts that element's sites, in the structure's order.", "The formation energy is relative to bcc Rb, hcp Tl, Ti's fitted energy and Cl₂'s fitted energy.", "Our list of phases has no other structure of this formula, so none was compared.", "In our tests on five chlorides and bromides, the gap in r²SCAN with a U was up to 1.5 eV too narrow.", "r²SCAN+U+rVV10 can choose the wrong magnetic order, or give one to a crystal that really has none.", "A U can give moments to a compound with one d electron that really has none, as it does the metal SrVO₃, and VO₂, whose ions really pair.", "With a U, an order of the d orbitals can distort a crystal far more than it really does."], "caution": "Some of these results are doubtful; see the notes after them.", "structure": {"cell": {"a": 6.979, "b": 7.208, "c": 7.209, "alpha": 67.82, "beta": 67.4, "gamma": 67.87}, "sites": [["Rb", "1a", 0, 0, 0], ["Tl", "2i", 0.2562, 0.2737, 0.2549], ["Ti", "1h", 0.5, 0.5, 0.5], ["Cl", "2i", 0.1798, 0.6742, 0.3745], ["Cl", "2i", 0.3048, 0.6197, 0.8173], ["Cl", "2i", 0.3856, 0.1852, 0.6723]], "relaxed_in": "r²SCAN+U+rVV10 (U = 1.4 eV on Ti)", "before_relaxation": {"source": "a calculated one from the Alexandria database", "space_group": "R3", "cell": {"a": 7.704, "c": 19.275}, "sites": [["Rb", "3a", 0, 0, 0], ["Tl", "3a", 0, 0, 0.2126], ["Tl", "3a", 0, 0, 0.7192], ["Ti", "3a", 0, 0, 0.5073], ["Cl", "9b", 0.0311, 0.7627, 0.5846], ["Cl", "9b", 0.0953, 0.3823, 0.1043]]}}, "values": {"formation_energy_eV_per_atom": -1.683, "energy_above_hull_meV_per_atom": 29, "band_gap_eV": 1.64, "gap_is_direct": false, "least_direct_gap_eV": 1.81, "density_g_per_cm3": 4.2, "volume_Å3_per_atom": 29.84, "magnetic_order": "ferromagnetic", "kind_of_order_is_decided_in_this_method": false, "net_moment_μB_per_formula_unit": 1.0, "formation_energy_with_spin_orbit_eV_per_atom": -1.646, "band_gap_with_spin_orbit_eV": 1.63, "dimensions_of_bonding": 3, "is_polar": false, "nearest_neighbours_Å": {"Ti–Cl": 2.41, "Tl–Cl": 3.12, "Rb–Cl": 3.15}, "neighbours": {"Rb": "6 Cl (2 at 3.15, 2 at 3.16 and 2 at 3.17 Å)", "Tl": "6 Cl at 3.12 to 3.31 Å [1 more Cl at 3.90 Å]", "Ti": "6 Cl (2 at 2.41, 2 at 2.44 and 2 at 2.46 Å) [TiCl₆ octahedron]", "Cl1": "1 Ti at 2.44 Å, 2 Tl at 3.12 and 3.19 Å and 1 Rb at 3.16 Å", "Cl2": "1 Ti at 2.46 Å, 1 Rb at 3.15 Å and 2 Tl at 3.19 and 3.24 Å", "Cl3": "1 Ti at 2.41 Å, 1 Rb at 3.17 Å and 2 Tl at 3.24 and 3.31 Å"}, "shortest_distances_of_other_pairs_Å": {"Tl–Ti": 3.91}, "lowest_mixture_of_other_formulas": [{"formula": "Rb3Ti2Cl9", "space_group": "Cmc2_1", "share_of_atoms": 0.467, "formation_energy_eV_per_atom": -2.116, "structure_is_by_analogy": true}, {"formula": "TlCl", "space_group": "Pm-3m", "share_of_atoms": 0.3, "formation_energy_eV_per_atom": -1.158, "structure_is_from": "the Materials Project"}, {"formula": "Tl3Ti2Cl9", "space_group": "Cmc2_1", "share_of_atoms": 0.233, "formation_energy_eV_per_atom": -1.616, "structure_is_by_analogy": true}], "energy_above_that_mixture_meV_per_atom": 29}, "notes_on_the_results": {"notes": ["Another state ties with parallel spins, which are shown by convention.", "The lowest orders that were compared lie within 1 meV per magnetic atom of each other, so in this method the crystal would order only below about 10 K, if at all, unless other pairs of spins couple more strongly.", "The crystal's relaxation began in space group R3 with 10 atoms in the primitive cell, and didn't keep that symmetry.", "Through its 6 Cl, Tl shares a face with 1 Ti, edges with 3 Tl, and corners with 3 Ti. Through its 6 Cl, Ti shares faces with 2 Tl, and corners with 6 Tl. That count leaves out Rb.", "The magnetic order is undecided, since the lowest states are too close to rank with confidence.", "The gap depends on the order: in r²SCAN+U+rVV10 and on the same k-points, another state, with opposed spins and no net moment, has a gap that is 0.21 eV wider.", "Occupations of the d shells' natural orbitals, out of 1 for each spin, with U = 1.4 eV on Ti: Ti, majority 0.99, 0.27, 0.23, 0.10 × 2 and minority 0.23, 0.21, 0.09 × 2, 0.06.", "The electrons with a U may settle in several states, and this is the lowest that a search found in this cell. The orbitals with a U have less symmetry than the starting structure, and the atoms were free to follow.", "The band gap is indirect, from the zone-boundary point k = (0.5, 0.5, 0.5) to Γ. Both edges of the gap belong to the majority spin. The least direct gap within one spin lies at a point near k = (0.5, 0.09, 0.32). Here k is in the reciprocal axes of the conventional cell."]}, "run_times": {"relaxation_and_ground_state": ["The learned potential PET-MAD, first guess at the structure, which DFT may not use (10 atoms): 11 s on 4 vCPUs (Intel Xeon).", "Our DFT code, r²SCAN+U+rVV10 single point, 14 runs (10 atoms): from 12 s (3×3×3 k-mesh, spin-polarised, light settings) to 71 s (3×3×3 k-mesh, spin-polarised) on 4 vCPUs (Intel Xeon), summing to 8.7 min.", "Our DFT code, r²SCAN+U+rVV10 single point, 35 runs (spin-polarised): from 10 s (10 atoms, 36 k-points) to 34 s (10 atoms, 36 k-points, light settings) on 16 vCPUs (Intel Xeon), summing to 10 min.", "Our DFT code, r²SCAN+U+rVV10 search for the lowest filling of the orbitals, 6 runs (10 atoms, spin-polarised, light settings): from 2.2 min (12 k-points) to 8.5 min (2×2×2 k-mesh) on 4 vCPUs (Intel Xeon), summing to 32 min.", "Our DFT code, r²SCAN+U+rVV10 relaxation, 12 runs (spin-polarised): from 14 s (10 atoms, 3×3×3 k-mesh, 3 steps) to 4.0 min (10 atoms, 36 k-points, 11 steps) on 16 vCPUs (Intel Xeon), summing to 16 min.", "Our DFT code, r²SCAN+U+rVV10 single point (10 atoms, 3×3×3 k-mesh, spin-polarised): 45 s on 4 vCPUs (Intel Xeon).", "Our DFT code, r²SCAN+U+rVV10 single point with band energies, 4 runs (10 atoms, spin-polarised): from 6 s (3×3×3 k-mesh, bands at 18 k-points) to 2.1 min (150 k-points, bands at 154 k-points) on 16 vCPUs (Intel Xeon), summing to 3.1 min.", "Our DFT code, r²SCAN+U+rVV10+SOC single point with band energies (10 atoms, 3×3×3 k-mesh, bands at 18 k-points): 30 s on 16 vCPUs (Intel Xeon).", "Together these used 11 vCPU-hours."]}}